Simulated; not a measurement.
{"formula": "Ag3ZrBr2Cl6", "space_group": "C2/m", "property": "optical response and colour of a metal", "method": {"name": "r²SCAN+rVV10", "program": "dft", "known_error": "In our tests on 21 metals, its reflectance near 633 nm missed the measured one by 4 percentage points in the median, but by 19 to 28 in copper, TiN and AuAl₂, and in an earlier test by 38 in VN."}, "notes": ["The spectrum is that of independent particles, without local fields or spin–orbit coupling. The free electrons' damping isn't calculated, but taken as 0.1 eV. The transitions between bands are smeared by 0.1 eV, and their lifetimes, which would smooth peaks and dips, are left out.", "A reflectance is a flat surface's at normal incidence, and the colour is that of its mirror reflection in daylight. They and ε are means over polarisations. The film is free-standing and has that mean ε, and the sunlight is AM1.5G. The sphere is far smaller than the wavelength, and a value for a range is a mean over photon energy. The dip is the lowest clear local minimum from 390 to 750 nm, and its place is only rough.", "r²SCAN+rVV10 puts the filled d bands of Ag too high, so any transitions from them begin too low, in a true metal by some tenths of an eV.", "The lowest plasmon is taken as the first energy at which ε₁ rises through zero with an ε₂ under 2, or under 5 if that zero is sharp. The strongest peak of energy loss can lie far higher."], "caution": "The crystal's structure or ground state is in some doubt; see the notes after the results.", "structure": {"cell": {"a": 13.622, "b": 7.475, "c": 5.911, "beta": 93.26}, "sites": [["Ag", "2a", 0, 0, 0], ["Ag", "4f", 0.25, 0.25, 0.5], ["Zr", "2d", 0, 0.5, 0.5], ["Br", "4i", 0.1738, 0, 0.2268], ["Cl", "4i", 0.3629, 0, 0.7543], ["Cl", "8j", 0.0822, 0.2611, 0.7359]], "relaxed_in": "r²SCAN+rVV10", "starting_structure": "a calculated one from the Alexandria database"}, "values": {"unscreened_plasma_energy_of_free_electrons_eV": 1.29, "least_unscreened_plasma_energy_over_polarisations_eV": 1.0, "polarisation_of_plasmon_and_onset": "in the direction in which the crystal conducts best", "lowest_plasmon_eV": 0.94, "interband_onset_eV": null, "width_of_clear_window_above_plasmon_eV": 0.06, "reflectance_percent": {"450 nm": 17, "550 nm": 12, "633 nm": 10, "650 nm": 9}, "permittivity_at_633_nm": {"ε1": 3.6, "ε2": 0.38}, "dip_in_reflectance": {"wavelength_nm": 410, "reflectance_percent": 12}, "interband_ε2": {"0.5 eV": 3.5, "0.75 eV": 2.8, "1 eV": 1.0, "1.25 eV": 1.7, "1.5 eV": 1.2, "2 eV": 0.36, "3 eV": 1.4, "5 eV": 2.6}, "colour_CIELAB": {"L*": 42, "a*": -3, "b*": -9, "C*": 10}, "sunlight_absorbed_by_an_opaque_piece_percent": 86, "daylight_through_a_10_nm_film_percent": 91, "width_of_hyperbolic_range_eV": 0.17, "absorption_of_a_small_sphere_in_water_um2_per_um3": {"400 to 700 nm": 4.9, "700 to 1350 nm": 5.1}, "mean_interband_ε2_from_800_to_2500_nm": 1.9}, "ground_state": {"method": "r²SCAN+rVV10", "program": "dft", "energy_above_hull_meV_per_atom": 27, "magnetic_order": "none"}, "notes_on_the_results": {"notes": ["The free electrons' plasma energy is 1.29 eV (1.7 at 33° from a, 1.1 at 30° from c and 1.0 along b). The plasmon is given for light polarised in the direction in which the crystal conducts best. With the transitions between bands, the lowest plasmon lies at 0.94 eV, where that polarisation's ε₁ rises through zero and ε₂, with the free electrons' part, is 1.1.", "Up to 8 eV, the mean ε₂ of the transitions between bands has local peaks of 2.5 at 2.8 eV and 2.9 at 5.4 eV. For light polarised in the direction in which the crystal conducts best, the ε₂ of the transitions between bands is already over 1 at 0.3 eV, the lowest energy that is looked at, so no onset is given. But it falls under 1 higher up. Counting only energies below 5 eV, it stays there longest from 3.04 eV, and that stretch ends at 3.94 eV. It stays under 1 from the plasmon up to 1.00 eV, which is a clear window of 0.06 eV, less than the transitions are smeared by.", "At 633 nm, depending on the polarisation, the reflectance runs from 7 to 11%, a contrast of 4 points.", "Between 0.5 and 5 eV, a small sphere of it in water absorbs with its most prominent peak at 0.84 eV, where its cross-section for each volume is 19 μm² per μm³ and ε is −3.0 + 1.9i for the polarisation that absorbs most. The sphere's plasmon needs ε₁ near −3.5 and a small ε₂.", "From 0.54 eV to 0.71 eV the crystal is hyperbolic: ε₁ is negative for one polarisation and positive for another, and in both larger in size than ε₂. The loss matters least at 0.60 eV, where ε is −9.5 + 5.1i at 20° from a and 3.1 + 2.3i at 16° from c. Its lower end is set by the positive ε₁, and just beyond it ε is 1.6 + 1.8i at 16° from c. Its upper end is set by the positive ε₁, and just beyond it ε is 3.6 + 3.7i at 12° from c.", "The remaining notes are on the crystal's structure and ground state.", "The ground state's Fermi level lies about 0.2 eV below a gap of about 2.1 eV, with 1 hole between them for every 12 atoms.", "By the formula's charges, there are holes on its Ag or its anions, which r²SCAN+rVV10 may spread too far. So the real crystal may have moments or a gap, as most other salts with such holes do in our calculations."]}, "run_times": {"this_property": ["r²SCAN+rVV10 single point with independent-particle optics (12 atoms, 192 k-points, 152 bands, k·p interpolation between the k-points): 73 s on 16 vCPUs (Intel Xeon)."]}}